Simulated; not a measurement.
{"step": "Ni(acac)2* → Ni(acac)* + acac*", "covered_by": "CH3*, 4 in the cell, or 2.4 a nm²", "abbreviations": {"acac": "acetylacetonate, C5H7O2"}, "face": "NiAl(110)", "about": "Part of a network of reactions for the thermal atomic layer deposition of NiAl on itself. The slab was cut from the crystal at rev-vdW-DF2's lattice (a = 2.881 Å), and is 6.2 Å thick, with its lowest 50% of atoms held and Al and Ni outermost. In rev-vdW-DF2 it had the lowest surface energy of 8 endings of 5 low-index faces that aren't polar, each in its smallest cell, at chemical potentials midway between those of the film's equilibria with its two neighbouring solids. In rev-vdW-DF2's tests of this slab with Cl, CO and an adatom, a finer k-mesh than the energies' moved an energy of adsorption by up to 0.02 eV (1.2%), a wider cell (where the site was the same) by 0.01 eV (1.1%), and more held layers by 0.04 eV (2.9%), where the percentages are of those energies' mean size.", "method": "Plane-wave PAW DFT in our DFT code. rev-vdW-DF2 made the structures and vibrations, from starts that learned potentials proposed, and r²SCAN+rVV10, optB88-vdW and RPBE are single points on those structures. optB88-vdW is close kin to rev-vdW-DF2, so their agreement shows little. RPBE has no dispersion, so it binds large fragments too weakly, to the slab and to each other. A star marks what is adsorbed. Energies are electronic, with no zero-point energy unless they say so. PET-MAD ran with D3 dispersion. The slab is Al56Ni56, with its lowest 56 atoms held, in a cell of 1.64 nm² by 25 Å, with a dipole correction. Its k-mesh is 2×2 shifted for structures and 3×3 for energies, which are extrapolated from a Gaussian smearing of 0.2 eV. Each energy had a search for lower electronic states. rev-vdW-DF2's also tested for a magnet, and the other methods have spin only where it found one. In a bond or a structure the slab's atoms are marked (s) and the layer's (l), and z is from the slab's highest atom under the layer alone. Atoms count as bonded within 1.22 times the sum of their covalent radii plus 0.1 Å, and hollows of different stacking aren't told apart. Wavenumbers are with the slab held still, so by the reduced mass the stretch of a bond to one of its atoms is too low, by up to about half where that atom is much the lighter. The layer is held still too, so the stretch of a heavy atom's bond to one of its light atoms can be several times too low. The layer's copies are spectators, and whatever the equation names is added to them. Every structure has that same count, which stay whole on the slab but are arranged anew, and its energy is taken against the layer alone, as its own search arranged it, which needn't be the lowest way. What is added can squeeze the spectators into the rest of a small cell, which can cost more than on a wide face at this coverage. Only a metal atom that is added, bare or in a complex, may bond to spectators, and not if one of its ligands is their like. Any other bond to one counts as another species, and so as another step. Whether such a layer would form, or last at a process's temperature, isn't tested here. Each reactant and product is at its lowest found, in a cell of its own with the whole layer. But Ni(acac)2* was sought by landing the free molecule, so a lower form may lie behind a barrier. A path may pass through such a form, and the values still count from the given one.", "the_layer_alone_in_rev-vdW-DF2": {"copies_by_their_bonds": {"C to 1 Al": 2, "C to 1 Al and 1 Ni": 2}}, "search": "The learned potential PET-MAD began 32 scans, tried tops in 160 further arrangements of the spectators, and refined the lowest. DFT tried 4 of its lowest paths, and a lower one may exist. Moves between sites, of the spectators too, are taken to be faster than the step.", "known_errors": ["Against 15 barriers of small molecules on Ru, Rh, Ir and NiAl, derived from measurements (three are those of functionals that match molecular beams, one of them RPBE), the mean absolute error was 0.41 eV (46% of the mean size) in rev-vdW-DF2, 0.50 (55%) in r²SCAN+rVV10, 0.35 (39%) in optB88-vdW and 0.16 (18%) in RPBE. On average rev-vdW-DF2 put the 7 from the gas 0.56 eV (77%) too low, the 5 splittings on the surface 0.29 eV (31%) too low and the 3 recombinations 0.28 eV (22%) too high. In rev-vdW-DF2, 29 differences between them of over 0.2 eV (0.87 on average) were 58% off, and 86% had the right sign. So rev-vdW-DF2 missed our pass mark (0.2 eV and 25%, with differences under 50% off and 85% right in sign). RPBE met it. Trends between faces are barely tested. No measured case had a halogen, a precursor or a large ligand, or was on Mo or a silicide.", "In all 26 whole reactions that were checked against tabulated enthalpies (of metal halides, carbonyls and RuO₄), all four methods put the way from the gaseous precursor to the film too far uphill, by a mean 1.6 to 1.9 eV a molecule (47% to 57% of the mean size). Their spread doesn't show this error, and how it's shared among the steps is unknown.", "That check is of clean faces. Among spectators only two values were checked, water's binding among O on Ru and CO's barrier to burning among O on Rh (with 0.44 of a layer, against the measured 0.5), and the mean absolute error was 0.18 eV (20% of the mean size) in rev-vdW-DF2, 0.33 (37%) in r²SCAN+rVV10, 0.18 (21%) in optB88-vdW and 0.27 (30%) in RPBE. These are too few for a pass.", "A lower arrangement may exist. A fragment that is no step's reactant has seldom had such a start.", "Of 161 random states and tops on covered faces, a search twice as long from another seed found one lower by over 0.1 eV for 29 (18%), by 1.12 eV at most, and only a higher one for 25. It found one for 1 of the 2 that had none.", "In 14 random cases with no spin in the narrower cells, VASP's r²SCAN+rVV10 gave the saddles' heights over their two ends within 0.008 eV of this program's on average (1.0% of their mean size), and 0.04 eV at worst."], "outcome": "On the lowest proposed path DFT couldn't converge this step's saddle, so the barrier is only an estimate, which may be too high or too low. The top is no stationary point: DFT relaxed it with its reacting coordinates held where PET-MAD's path was highest, and with springs on any other bond within the adsorbate that was about to part. Its distances from the slab were held too, as a first relaxation slid away from that point or was otherwise unsound. ", "top_above_the_reactants_eV": {"clean": {"rev-vdW-DF2": 0.27, "r²SCAN+rVV10": 0.33, "optB88-vdW": 0.24, "RPBE": 0.38}}, "top_above_the_free_molecule_eV": {"clean": {"rev-vdW-DF2": -1.5, "r²SCAN+rVV10": -2.02, "optB88-vdW": -1.79, "RPBE": 0.45}}, "in_rev-vdW-DF2": {"apart": {"Ni(acac)2*": "Ni to 2 Al and 2 Ni; O to 1 Al (×2)"}, "at_the_top": {"bonds_to_the_slab_Å": {"Ni1–Ni(s)": [2.36, 2.43], "Ni1–Al(s)": [2.42, 2.5], "O7–Al(s)": [1.82], "O15–Al(s)": [1.94], "O15–Ni(s)": [2.15], "O21–Al(s)": [1.98]}, "own_bonds_Å": {"C2–C6": 1.5, "C6–O7": 1.29, "C6–C8": 1.41, "C8–C10": 1.4, "C10–C11": 1.49, "C10–O15": 1.31, "C16–C20": 1.49, "Ni1–O21": 2.08, "C20–O21": 1.32, "C20–C22": 1.39, "C22–C24": 1.42, "C24–C25": 1.5, "Ni1–O29": 1.93, "C24–O29": 1.27}, "bader_charge_e": -2.11, "bader_charges_e": {"Ni1": -0.09, "C2": 0.01, "C6": 0.73, "O7": -1.34, "C8": -0.05, "C10": 0.68, "C11": 0.01, "O15": -1.32, "C16": -0.0, "C20": 0.65, "C22": -0.07, "C24": 0.8, "C25": -0.01, "O29": -1.14}, "work_function_eV": {"the_layer_alone": 4.51, "with_it": 3.34}, "wavenumbers_cm-1": "10i 42 53 59 64 80 96 100 117 127 134 138 147 152 161 178 182 188 194 213 225 232 252 261 276 371 402 403 414 476 502 504 530 575 606 622 651 764 784 906 908 916 923 974 986 988 994 998 1005 1007 1010 1148 1174 1233 1257 1321 1331 1332 1333 1337 1353 1382 1399 1405 1414 1417 1422 1423 1426 1452 1481 1503 1539 2825 2862 2923 2924 2963 2983 2984 2984 3020 3030 3032 3036 3077 3086", "to_the_nearest_spectators_Å": ["H14–H(l) 2.11", "H4–H(l) 2.19", "O7–H(l) 2.98"]}}, "notes": ["The clean face's top is no saddle.", "The two faces' tops are bound in unlike ways, so their difference includes a change of path.", "In RPBE the reactant lies above the free molecule at this structure, so barriers and rates from that state mean little there."], "doubts": ["The barrier to getting through the layer from the gas has no estimate here, and may be what limits this step."], "run_times": ["a search for a fragment's layers with the learned potential PET-MAD (208 atoms): 7,229 s on 16 vCPUs (AMD EPYC).", "anneals by molecular dynamics, and relaxations with a learned potential, and not DFT (128 atoms): 159 s on one shared H100.", "relaxations with a learned potential, and not DFT (128 atoms): 1 s on one shared H100.", "rev-vdW-DF2 relaxation of a slab in our DFT code, 4 runs (128 atoms): 137 to 263 s each on 16 vCPUs (AMD EPYC, Intel Xeon).", "rev-vdW-DF2 single point on a slab in our DFT code, with a search for lower electronic states, 4 runs (128 to 157 atoms): 202 to 617 s each on 16 vCPUs (AMD EPYC, Intel Xeon).", "a search for a fragment's poses with the learned potential PET-MAD (141 atoms): 1,424 s on 16 vCPUs (AMD EPYC).", "a search for a step's saddles with the learned potential PET-MAD, 2 runs (141 to 157 atoms): 4,302 to 6,631 s each on 16 vCPUs (AMD EPYC, Intel Xeon).", "a search for a fragment's poses among spectators with the learned potential PET-MAD (157 atoms): 868 s on 16 vCPUs (Intel Xeon).", "rev-vdW-DF2 search for a saddle and its ends in our DFT code, with the learned potential PET-MAD choosing the steps (157 atoms): 14,176 s on 16 vCPUs (Intel Xeon).", "r²SCAN+rVV10 single point on a slab in our DFT code, with a search for lower electronic states, 2 runs (128 to 157 atoms): 273 to 530 s each on 16 vCPUs (AMD EPYC, Intel Xeon).", "optB88-vdW single point on a slab in our DFT code, with a search for lower electronic states, 2 runs (128 to 157 atoms): 210 to 292 s each on 16 vCPUs (Intel Xeon).", "RPBE single point on a slab in our DFT code, with a search for lower electronic states, 2 runs (128 to 157 atoms): 106 to 206 s each on 16 vCPUs (AMD EPYC, Intel Xeon).", "rev-vdW-DF2 relaxation of a held top in our DFT code, with the learned potential PET-MAD choosing the steps (157 atoms): 160 s on 16 vCPUs (AMD EPYC).", "rev-vdW-DF2 force constants of an adsorbate by finite differences in our DFT code, 5 runs (157 atoms): 1,082 to 1,976 s each on 16 vCPUs (AMD EPYC, Intel Xeon)."]}